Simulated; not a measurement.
{"formula": "Zr2IrSi", "space_group": "P2_1/m", "property": "plasma frequency and Fermi velocity", "method": {"name": "r²SCAN", "program": "The DFT code and BoltzTraP2 26.3.1", "known_error": "In our tests on 28 metals, its plasma frequencies missed the measured ones by 13% in the median and were mostly too high, most of all in the magnets Fe and FeSn, at 1.7 and 2.6 times the measured."}, "notes": ["BoltzTraP2 interpolated the bands from 990 irreducible k-points. The sums over the Fermi surface are at 300 K, without spin–orbit coupling. The plasma frequency is Drude's, unscreened. All electrons are taken to have one mean free path λ, which isn't calculated. Correlations that make electrons heavier are left out."], "values": {"plasma_frequency_eV": 3.75, "rms_fermi_velocity_1e5_m_per_s": 3.41, "resistivity_times_mean_free_path_1e-16_ohm_m2": 13.6, "lowest_plasma_frequency_eV": 2.77, "highest_plasma_frequency_eV": 4.32, "resistivity_times_mean_free_path_along_best_axis_1e-16_ohm_m2": 10.4, "resistivity_times_mean_free_path_along_worst_axis_1e-16_ohm_m2": 20.8}, "structure": {"cell": {"a": 5.417, "b": 3.917, "c": 7.547, "beta": 110.63}, "sites": [["Zr", "2e", 0.1991, 0.25, 0.4166], ["Zr", "2e", 0.7298, 0.25, 0.935], ["Ir", "2e", 0.1366, 0.25, 0.7881], ["Si", "2e", 0.6265, 0.25, 0.2901]], "relaxed_in": "r²SCAN", "starting_structure": "a calculated one from the Alexandria database"}, "ground_state": {"method": "r²SCAN", "program": "dft", "energy_above_hull_meV_per_atom": 67, "magnetic_order": "none"}, "notes_on_the_results": {"notes": ["The plasma frequency is 4.32 eV along b, 3.99 at 2° from [101] and 2.77 at 18° from [10−1], with a root mean square of 3.75. On their own k-mesh, these sums have 0.87 states per eV and atom at the Fermi level.", "The resistivity times λ is 10.4 × 10⁻¹⁶ Ω m² along b, 13.1 at 7° from [101] and 20.8 at 13° from [10−1], with a harmonic mean of 13.6."]}, "run_times": {"this_property": ["r²SCAN single point with band energies, 5 runs (8 atoms, 288 k-points): from 11 s (bands at 990 k-points) to 20 s (bands at 320 k-points) on 16 vCPUs, summing to 77 s.", "BoltzTraP2, band interpolation and Boltzmann transport, 3 runs (8 atoms, 6 bands): from 3 s (154 irreducible k-points) to 5 s (990 irreducible k-points) on 4 vCPUs (AMD EPYC), summing to 13 s.", "Together these used 21 vCPU-minutes."]}}